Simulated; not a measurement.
{"series": "A surface atom desorbs with its end groups (the surface: Ge(100)-(2×1), with one H on each dimer atom; the site: 1; the atom's end groups: X₂; the atom's bonds to the solid: 2; the earlier steps: 1 × HX; what leaves with it: X₂)", "what_changes": "the halogen X", "about": "These values are gathered from the members' own records, and the series may have further members that aren't given here. A pair of members is compared in the methods that have both. The methods disagree on it if two put it in opposite orders, each by more than any stated margin, and it's otherwise too close to tell if one is within that margin. Signs are counted likewise. A percentage is null where the mean size is within the margin. Agreement between methods doesn't show that they're right.", "quantities": [{"quantity": "the barrier from the lowest earlier minimum on the surface to the saddle, in eV", "methods_and_checks": [{"for": ["Cl", "Br"], "about": "Plane-wave PAW DFT on slabs in VASP 6.6.1, with no zero-point terms. A learned potential proposed the structures, r²SCAN+rVV10 converged them, and any other method is a single point on those. Against seven measured activation energies of eliminations from silanes, halodisilanes and germanes in the gas, r²SCAN+rVV10 with zero-point terms was off by 0.18 eV on average (8%), and missed our mark on the changes between like reactions (0.28 eV off, or about 100% of their mean size). On those molecules ωB97M-V (7%) and CCSD(T) (5%) met our marks. Taking SiF₂, SiCl₂, GeCl₂ or GeBr₂ out of a whole dimer on a perfect (100) terrace needed about twice the energy that their measured desorption temperatures imply (2.1 eV or 93% more, for an assumed prefactor of 10¹⁴ per second), which missed our mark, so a real face probably loses them by another route. These checks, and any counts of repeated searches, are from calculations in our DFT code, another code. The quickest 26 of 28 steps that were searched afresh in both codes had the same sort of outcome, though in one a search found only a part of the path. Their r²SCAN+rVV10 barriers and other energies differed by a mean 0.018 eV (under 2%), and by at most 0.05 eV but for two reaction energies (0.13 and 0.28 eV), whose searches probably found different products. The other 2 weren't compared. RPBE has no dispersion term, so can put a state that dispersion binds, as it does a large adsorbed molecule, far too high. The methods' agreement is therefore also counted without it. A value “on a cluster” is a hybrid's on the slab, corrected to the named method on a cluster that is cut from it, and so isn't independent of that hybrid's."}, {"for": ["I"], "about": "Plane-wave PAW DFT on slabs in VASP 6.6.1, with no zero-point terms. A learned potential proposed the structures, r²SCAN+rVV10 converged them, and any other method is a single point on those. Against seven measured activation energies of eliminations from silanes, halodisilanes and germanes in the gas, r²SCAN+rVV10 with zero-point terms was off by 0.18 eV on average (8%), and missed our mark on the changes between like reactions (0.28 eV off, or about 100% of their mean size). On those molecules ωB97M-V (7%) and CCSD(T) (5%) met our marks. Taking SiF₂, SiCl₂, GeCl₂ or GeBr₂ out of a whole dimer on a perfect (100) terrace needed about twice the energy that their measured desorption temperatures imply (2.1 eV or 93% more, for an assumed prefactor of 10¹⁴ per second), which missed our mark, so a real face probably loses them by another route. These checks, and any counts of repeated searches, are from calculations in our DFT code, another code. The quickest 26 of 28 steps that were searched afresh in both codes had the same sort of outcome, though in one a search found only a part of the path. Their r²SCAN+rVV10 barriers and other energies differed by a mean 0.018 eV (under 2%), and by at most 0.05 eV but for two reaction energies (0.13 and 0.28 eV), whose searches probably found different products. The other 2 weren't compared. RPBE has no dispersion term, so can put a state that dispersion binds, as it does a large adsorbed molecule, far too high. The methods' agreement is therefore also counted without it."}], "members": [{"member": "Cl", "note": "Its own record lists a doubt. Its saddle is very loose, or another motion's.", "r²SCAN+rVV10": 2.11, "HSE06-D3(BJ)": 2.16, "rev-vdW-DF2": 1.46, "RPBE": 0.95, "ωB97M-V on a cluster": 2.27}, {"member": "Br", "note": "The path rises with no saddle."}, {"member": "I", "note": "Its own record lists a doubt. Its saddle is very loose, or another motion's.", "r²SCAN+rVV10": 1.74, "HSE06-D3(BJ)": 1.9, "rev-vdW-DF2": 1.16, "RPBE": 0.53}], "agreement": {"margin": 0.03, "all methods but RPBE and ωB97M-V on a cluster": {"on_each_member's_sign": {"agree": 2, "disagree": 0}, "on_each_pair's_order": {"agree": 1, "disagree": 0}}, "all methods": {"on_each_member's_sign": {"agree": 2, "disagree": 0}, "on_each_pair's_order": {"agree": 1, "disagree": 0}}, "HSE06-D3(BJ) against r²SCAN+rVV10": {"on_each_member's_sign": {"agree": 2, "disagree": 0}, "on_each_pair's_order": {"agree": 1, "disagree": 0}, "mean_difference": 0.105, "mean_absolute_difference_as_percent_of_the_mean_size": 5.5, "mean_absolute_difference_in_changes_between_members_as_percent_of_their_mean_size": 29.7}, "rev-vdW-DF2 against r²SCAN+rVV10": {"on_each_member's_sign": {"agree": 2, "disagree": 0}, "on_each_pair's_order": {"agree": 1, "disagree": 0}, "mean_difference": -0.615, "mean_absolute_difference_as_percent_of_the_mean_size": 31.9, "mean_absolute_difference_in_changes_between_members_as_percent_of_their_mean_size": 18.9}, "RPBE against r²SCAN+rVV10": {"on_each_member's_sign": {"agree": 2, "disagree": 0}, "on_each_pair's_order": {"agree": 1, "disagree": 0}, "mean_difference": -1.19, "mean_absolute_difference_as_percent_of_the_mean_size": 61.6, "mean_absolute_difference_in_changes_between_members_as_percent_of_their_mean_size": 13.5}}}, {"quantity": "the largest rise on the whole way from the reactants to the products, any desorption included, in eV", "methods_and_checks": [{"for": ["Cl", "Br"], "about": "Plane-wave PAW DFT on slabs in VASP 6.6.1, with no zero-point terms. A learned potential proposed the structures, r²SCAN+rVV10 converged them, and any other method is a single point on those. Against seven measured activation energies of eliminations from silanes, halodisilanes and germanes in the gas, r²SCAN+rVV10 with zero-point terms was off by 0.18 eV on average (8%), and missed our mark on the changes between like reactions (0.28 eV off, or about 100% of their mean size). On those molecules ωB97M-V (7%) and CCSD(T) (5%) met our marks. Taking SiF₂, SiCl₂, GeCl₂ or GeBr₂ out of a whole dimer on a perfect (100) terrace needed about twice the energy that their measured desorption temperatures imply (2.1 eV or 93% more, for an assumed prefactor of 10¹⁴ per second), which missed our mark, so a real face probably loses them by another route. These checks, and any counts of repeated searches, are from calculations in our DFT code, another code. The quickest 26 of 28 steps that were searched afresh in both codes had the same sort of outcome, though in one a search found only a part of the path. Their r²SCAN+rVV10 barriers and other energies differed by a mean 0.018 eV (under 2%), and by at most 0.05 eV but for two reaction energies (0.13 and 0.28 eV), whose searches probably found different products. The other 2 weren't compared. RPBE has no dispersion term, so can put a state that dispersion binds, as it does a large adsorbed molecule, far too high. The methods' agreement is therefore also counted without it. A value “on a cluster” is a hybrid's on the slab, corrected to the named method on a cluster that is cut from it, and so isn't independent of that hybrid's."}, {"for": ["I"], "about": "Plane-wave PAW DFT on slabs in VASP 6.6.1, with no zero-point terms. A learned potential proposed the structures, r²SCAN+rVV10 converged them, and any other method is a single point on those. Against seven measured activation energies of eliminations from silanes, halodisilanes and germanes in the gas, r²SCAN+rVV10 with zero-point terms was off by 0.18 eV on average (8%), and missed our mark on the changes between like reactions (0.28 eV off, or about 100% of their mean size). On those molecules ωB97M-V (7%) and CCSD(T) (5%) met our marks. Taking SiF₂, SiCl₂, GeCl₂ or GeBr₂ out of a whole dimer on a perfect (100) terrace needed about twice the energy that their measured desorption temperatures imply (2.1 eV or 93% more, for an assumed prefactor of 10¹⁴ per second), which missed our mark, so a real face probably loses them by another route. These checks, and any counts of repeated searches, are from calculations in our DFT code, another code. The quickest 26 of 28 steps that were searched afresh in both codes had the same sort of outcome, though in one a search found only a part of the path. Their r²SCAN+rVV10 barriers and other energies differed by a mean 0.018 eV (under 2%), and by at most 0.05 eV but for two reaction energies (0.13 and 0.28 eV), whose searches probably found different products. The other 2 weren't compared. RPBE has no dispersion term, so can put a state that dispersion binds, as it does a large adsorbed molecule, far too high. The methods' agreement is therefore also counted without it."}], "members": [{"member": "Cl", "note": "Its own record lists a doubt.", "r²SCAN+rVV10": 2.62, "HSE06-D3(BJ)": 2.89, "rev-vdW-DF2": 1.96, "RPBE": 1.11, "ωB97M-V on a cluster": 2.89}, {"member": "Br", "note": "No saddle was found. Its own record lists a doubt.", "r²SCAN+rVV10": 2.54, "HSE06-D3(BJ)": 2.91, "rev-vdW-DF2": 1.91, "RPBE": 0.65, "ωB97M-V on a cluster": 2.91}, {"member": "I", "note": "Its own record lists a doubt.", "r²SCAN+rVV10": 2.38, "HSE06-D3(BJ)": 2.89, "rev-vdW-DF2": 1.84, "RPBE": 0.69}], "agreement": {"margin": 0.03, "all methods but RPBE and ωB97M-V on a cluster": {"on_each_member's_sign": {"agree": 3, "disagree": 0}, "on_each_pair's_order": {"agree": 0, "disagree": 0, "too_close_to_tell": 3}}, "all methods": {"on_each_member's_sign": {"agree": 3, "disagree": 0}, "on_each_pair's_order": {"agree": 0, "disagree": 1, "too_close_to_tell": 2}}, "HSE06-D3(BJ) against r²SCAN+rVV10": {"on_each_member's_sign": {"agree": 3, "disagree": 0}, "on_each_pair's_order": {"agree": 0, "disagree": 0, "too_close_to_tell": 3}, "mean_difference": 0.383, "mean_absolute_difference_as_percent_of_the_mean_size": 15.3, "mean_absolute_difference_in_changes_between_members_as_percent_of_their_mean_size": 100.0}, "rev-vdW-DF2 against r²SCAN+rVV10": {"on_each_member's_sign": {"agree": 3, "disagree": 0}, "on_each_pair's_order": {"agree": 3, "disagree": 0}, "mean_difference": -0.61, "mean_absolute_difference_as_percent_of_the_mean_size": 24.3, "mean_absolute_difference_in_changes_between_members_as_percent_of_their_mean_size": 50.0}, "RPBE against r²SCAN+rVV10": {"on_each_member's_sign": {"agree": 3, "disagree": 0}, "on_each_pair's_order": {"agree": 2, "disagree": 1}, "mean_difference": -1.7, "mean_absolute_difference_as_percent_of_the_mean_size": 67.5, "mean_absolute_difference_in_changes_between_members_as_percent_of_their_mean_size": 158.3}, "ωB97M-V on a cluster against r²SCAN+rVV10": {"on_each_member's_sign": {"agree": 2, "disagree": 0}, "on_each_pair's_order": {"agree": 0, "disagree": 0, "too_close_to_tell": 1}, "mean_difference": 0.32, "mean_absolute_difference_as_percent_of_the_mean_size": 12.4, "mean_absolute_difference_in_changes_between_members_as_percent_of_their_mean_size": 125.0}}}, {"quantity": "the reaction energy, in eV", "methods_and_checks": [{"for": ["Cl", "Br"], "about": "Plane-wave PAW DFT on slabs in VASP 6.6.1, with no zero-point terms. A learned potential proposed the structures, r²SCAN+rVV10 converged them, and any other method is a single point on those. Against seven measured activation energies of eliminations from silanes, halodisilanes and germanes in the gas, r²SCAN+rVV10 with zero-point terms was off by 0.18 eV on average (8%), and missed our mark on the changes between like reactions (0.28 eV off, or about 100% of their mean size). On those molecules ωB97M-V (7%) and CCSD(T) (5%) met our marks. Taking SiF₂, SiCl₂, GeCl₂ or GeBr₂ out of a whole dimer on a perfect (100) terrace needed about twice the energy that their measured desorption temperatures imply (2.1 eV or 93% more, for an assumed prefactor of 10¹⁴ per second), which missed our mark, so a real face probably loses them by another route. These checks, and any counts of repeated searches, are from calculations in our DFT code, another code. The quickest 26 of 28 steps that were searched afresh in both codes had the same sort of outcome, though in one a search found only a part of the path. Their r²SCAN+rVV10 barriers and other energies differed by a mean 0.018 eV (under 2%), and by at most 0.05 eV but for two reaction energies (0.13 and 0.28 eV), whose searches probably found different products. The other 2 weren't compared. RPBE has no dispersion term, so can put a state that dispersion binds, as it does a large adsorbed molecule, far too high. The methods' agreement is therefore also counted without it. A value “on a cluster” is a hybrid's on the slab, corrected to the named method on a cluster that is cut from it, and so isn't independent of that hybrid's."}, {"for": ["I"], "about": "Plane-wave PAW DFT on slabs in VASP 6.6.1, with no zero-point terms. A learned potential proposed the structures, r²SCAN+rVV10 converged them, and any other method is a single point on those. Against seven measured activation energies of eliminations from silanes, halodisilanes and germanes in the gas, r²SCAN+rVV10 with zero-point terms was off by 0.18 eV on average (8%), and missed our mark on the changes between like reactions (0.28 eV off, or about 100% of their mean size). On those molecules ωB97M-V (7%) and CCSD(T) (5%) met our marks. Taking SiF₂, SiCl₂, GeCl₂ or GeBr₂ out of a whole dimer on a perfect (100) terrace needed about twice the energy that their measured desorption temperatures imply (2.1 eV or 93% more, for an assumed prefactor of 10¹⁴ per second), which missed our mark, so a real face probably loses them by another route. These checks, and any counts of repeated searches, are from calculations in our DFT code, another code. The quickest 26 of 28 steps that were searched afresh in both codes had the same sort of outcome, though in one a search found only a part of the path. Their r²SCAN+rVV10 barriers and other energies differed by a mean 0.018 eV (under 2%), and by at most 0.05 eV but for two reaction energies (0.13 and 0.28 eV), whose searches probably found different products. The other 2 weren't compared. RPBE has no dispersion term, so can put a state that dispersion binds, as it does a large adsorbed molecule, far too high. The methods' agreement is therefore also counted without it."}], "members": [{"member": "Cl", "note": "Its own record lists a doubt.", "r²SCAN+rVV10": 2.62, "HSE06-D3(BJ)": 2.89, "rev-vdW-DF2": 1.96, "RPBE": 0.84, "ωB97M-V on a cluster": 2.89}, {"member": "Br", "note": "Its own record lists a doubt.", "r²SCAN+rVV10": 2.54, "HSE06-D3(BJ)": 2.91, "rev-vdW-DF2": 1.91, "RPBE": 0.65, "ωB97M-V on a cluster": 2.91}, {"member": "I", "note": "Its own record lists a doubt.", "r²SCAN+rVV10": 2.38, "HSE06-D3(BJ)": 2.89, "rev-vdW-DF2": 1.84, "RPBE": 0.41}], "agreement": {"margin": 0.03, "all methods but RPBE and ωB97M-V on a cluster": {"on_each_member's_sign": {"agree": 3, "disagree": 0}, "on_each_pair's_order": {"agree": 0, "disagree": 0, "too_close_to_tell": 3}}, "all methods": {"on_each_member's_sign": {"agree": 3, "disagree": 0}, "on_each_pair's_order": {"agree": 0, "disagree": 0, "too_close_to_tell": 3}}, "HSE06-D3(BJ) against r²SCAN+rVV10": {"on_each_member's_sign": {"agree": 3, "disagree": 0}, "on_each_pair's_order": {"agree": 0, "disagree": 0, "too_close_to_tell": 3}, "mean_difference": 0.383, "mean_absolute_difference_as_percent_of_the_mean_size": 15.3, "mean_absolute_difference_in_changes_between_members_as_percent_of_their_mean_size": 100.0}, "rev-vdW-DF2 against r²SCAN+rVV10": {"on_each_member's_sign": {"agree": 3, "disagree": 0}, "on_each_pair's_order": {"agree": 3, "disagree": 0}, "mean_difference": -0.61, "mean_absolute_difference_as_percent_of_the_mean_size": 24.3, "mean_absolute_difference_in_changes_between_members_as_percent_of_their_mean_size": 50.0}, "RPBE against r²SCAN+rVV10": {"on_each_member's_sign": {"agree": 3, "disagree": 0}, "on_each_pair's_order": {"agree": 3, "disagree": 0}, "mean_difference": -1.88, "mean_absolute_difference_as_percent_of_the_mean_size": 74.8, "mean_absolute_difference_in_changes_between_members_as_percent_of_their_mean_size": 79.2}, "ωB97M-V on a cluster against r²SCAN+rVV10": {"on_each_member's_sign": {"agree": 2, "disagree": 0}, "on_each_pair's_order": {"agree": 0, "disagree": 0, "too_close_to_tell": 1}, "mean_difference": 0.32, "mean_absolute_difference_as_percent_of_the_mean_size": 12.4, "mean_absolute_difference_in_changes_between_members_as_percent_of_their_mean_size": 125.0}}}]}